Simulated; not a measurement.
{"material": "amorphous Si₀.₉Hf₀.₁O₁.₂₂N₀.₅₂ on GaN", "family": "amorphous insulators on GaN and silicon carbide", "design": {"channel": "GaN", "host": "Si", "guest": "Hf", "share": 0.1, "nitrogen": 0.3}, "what": "one periodic stack of amorphous Si₀.₉Hf₀.₁O₁.₂₂N₀.₅₂ and GaN(0001), with two interfaces", "formula": "Ga120Hf5H18N146O62Si41", "method": "Quenched from the melt with the learned potential PET-MAD, and partly relaxed in r²SCAN with the channel's inner planes held. The barriers use this stack's line-up, HSE06 edges for the channel, and dielectric-dependent PBE0 edges for the vibrating glass. The channel is two mirrored halves, whose backs are capped with hydrogen and face each other across a gap.", "check_against_measurements": {"summary": "Barriers for holes were compared with 18 photoemission values from three groups, mostly of simple oxides on GaN. A change of insulator within one group's values was 0.63 eV off, against 1.03 eV for predicting no change, but among the metal oxides alone it was hardly better than predicting no change. Barriers for electrons failed the same check (1.6 eV off, no better than no change), and oxynitrides, the interface's own dipole and the other properties are unchecked.", "properties": {"barrier for holes": {"bar": "missed, with an error in a change of 0.63 eV, where 0.5 was allowed and predicting no change gives 1.03", "least_change_taken_as_resolved": "0.65 eV"}}, "failed": {"barrier for electrons": "an error in a change of 1.63 eV, against a bar of 0.50 and 1.60 for predicting no change"}}, "known_limit": "Against 12 measured cases on GaN and SiC, ten of this method's conduction edges were within about 0.8 eV, as often high as low. MgO's was about 3 eV too low, and that of an oxide of Al and Ti 1.5 eV too high. So a change in the barrier for electrons between insulators was no better than predicting none.", "caveats": ["By our own rule, a cell is partly crystallised if its cations' strongest Bragg peak is over half a perfect crystal's. Glassy ones have 0.15 to 0.4 of it, and some lie between.", "The hybrid's gaps of these glasses can miss those of real films by about 2 eV either way. Silica's is 9.9 eV against a measured 8.9 (Afanas'ev and Stesmans, 2000), and MgO's barriers on GaN are 2.3 eV for holes and 0.1 for electrons, against a measured 1.2 and 2.8 (Supardan and colleagues, 2019)."], "against_photoemission": "This very pair wasn't compared. In the check's SiO₂ on GaN, the barrier for holes is within 0.1 eV of the median of 2 series of measurements (whose values span 1.2 eV). Nitrogen moves the valence edge, and this design may miss by another amount.", "quench_ps": 13.8, "partly_crystallised": false, "strongest_bragg_peak_of_the_cations": 0.177, "barriers_ev": {"electrons": null, "holes": null}, "r2scan_gap_at_one_k_point_ev": 0.16, "largest_force_left_ev_angstrom": 0.112, "structure_from_learned_potential": {"lattice_angstrom": [[9.567, 5.524, 0.0], [-9.567, 5.524, 0.0], [0.0, 0.0, 45.836]], "sites_fractional": [["Ga", 0.9893, 0.4858, 0.6087], ["Ga", 0.1637, 0.8336, 0.6141], ["Ga", 0.9972, 0.0176, 0.6134], ["Ga", 0.1646, 0.3468, 0.612], ["Ga", 0.3336, 0.6668, 0.6151], ["Ga", 0.3289, 0.1692, 0.6122], ["Ga", 0.5018, 0.5043, 0.6124], ["Ga", 0.6674, 0.837, 0.6083], ["Ga", 0.4926, 0.001, 0.6119], ["Ga", 0.6594, 0.332, 0.6131], ["Ga", 0.8387, 0.668, 0.6103], ["Ga", 0.8325, 0.1817, 0.6111], ["N", 0.161, 0.6646, 0.6011], ["N", 0.3236, 0.9979, 0.5976], ["N", 0.1657, 0.1771, 0.5993], ["N", 0.3369, 0.5061, 0.5985], ["N", 0.4982, 0.835, 0.5985], ["N", 0.4951, 0.3349, 0.5982], ["N", 0.673, 0.6712, 0.5973], ["N", 0.8292, 0.009, 0.5975], ["N", 0.6603, 0.1679, 0.598], ["N", 0.8289, 0.4992, 0.598], ["N", 0.0009, 0.8439, 0.6013], ["N", 0.001, 0.3315, 0.5936], ["Ga", 0.1672, 0.6671, 0.5564], ["Ga", 0.3321, 0.9999, 0.5554], ["Ga", 0.1668, 0.1688, 0.5561], ["Ga", 0.3338, 0.5008, 0.5559], ["Ga", 0.4991, 0.8335, 0.5556], ["Ga", 0.4992, 0.3334, 0.5557], ["Ga", 0.6668, 0.6664, 0.5548], ["Ga", 0.8334, 0.002, 0.5551], ["Ga", 0.666, 0.1667, 0.5556], ["Ga", 0.8319, 0.499, 0.5549], ["Ga", 0.0011, 0.8358, 0.5562], ["Ga", 0.0005, 0.3323, 0.5531], ["N", 0.0, 0.5, 0.5415], ["N", 0.1667, 0.8333, 0.5415], ["N", 0.0, 0.0, 0.5415], ["N", 0.1667, 0.3333, 0.5415], ["N", 0.3333, 0.6667, 0.5415], ["N", 0.3333, 0.1667, 0.5415], ["N", 0.5, 0.5, 0.5415], ["N", 0.6667, 0.8333, 0.5415], ["N", 0.5, 0.0, 0.5415], ["N", 0.6667, 0.3333, 0.5415], ["N", 0.8333, 0.6667, 0.5415], ["N", 0.8333, 0.1667, 0.5415], ["Ga", 0.0, 0.5, 0.4988], ["Ga", 0.1667, 0.8333, 0.4988], ["Ga", 0.0, 0.0, 0.4988], ["Ga", 0.1667, 0.3333, 0.4988], ["Ga", 0.3333, 0.6667, 0.4988], ["Ga", 0.3333, 0.1667, 0.4988], ["Ga", 0.5, 0.5, 0.4988], ["Ga", 0.6667, 0.8333, 0.4988], ["Ga", 0.5, 0.0, 0.4988], ["Ga", 0.6667, 0.3333, 0.4988], ["Ga", 0.8333, 0.6667, 0.4988], ["Ga", 0.8333, 0.1667, 0.4988], ["N", 0.1667, 0.6667, 0.4848], ["N", 0.3333, 1.0, 0.4848], ["N", 0.1667, 0.1667, 0.4848], ["N", 0.3333, 0.5, 0.4848], ["N", 0.5, 0.8333, 0.4848], ["N", 0.5, 0.3333, 0.4848], ["N", 0.6667, 0.6667, 0.4848], ["N", 0.8333, 1.0, 0.4848], ["N", 0.6667, 0.1667, 0.4848], ["N", 0.8333, 0.5, 0.4848], ["N", 0.0, 0.8333, 0.4848], ["N", 1.0, 0.3333, 0.4848], ["Ga", 0.1667, 0.6667, 0.4421], ["Ga", 0.3333, 1.0, 0.4421], ["Ga", 0.1667, 0.1667, 0.4421], ["Ga", 0.3333, 0.5, 0.4421], ["Ga", 0.5, 0.8333, 0.4421], ["Ga", 0.5, 0.3333, 0.4421], ["Ga", 0.6667, 0.6667, 0.4421], ["Ga", 0.8333, 1.0, 0.4421], ["Ga", 0.6667, 0.1667, 0.4421], ["Ga", 0.8333, 0.5, 0.4421], ["Ga", 0.0, 0.8333, 0.4421], ["Ga", 1.0, 0.3333, 0.4421], ["N", 0.0, 0.5, 0.4282], ["N", 0.1667, 0.8333, 0.4282], ["N", 0.0, 0.0, 0.4282], ["N", 0.1667, 0.3333, 0.4282], ["N", 0.3333, 0.6667, 0.4282], ["N", 0.3333, 0.1667, 0.4282], ["N", 0.5, 0.5, 0.4282], ["N", 0.6667, 0.8333, 0.4282], ["N", 0.5, 0.0, 0.4282], ["N", 0.6667, 0.3333, 0.4282], ["N", 0.8333, 0.6667, 0.4282], ["N", 0.8333, 0.1667, 0.4282], ["Ga", 0.0, 0.5, 0.3855], ["Ga", 0.1667, 0.8333, 0.3855], ["Ga", 0.0, 0.0, 0.3855], ["Ga", 0.1667, 0.3333, 0.3855], ["Ga", 0.3333, 0.6667, 0.3855], ["Ga", 0.3333, 0.1667, 0.3855], ["Ga", 0.5, 0.5, 0.3855], ["Ga", 0.6667, 0.8333, 0.3855], ["Ga", 0.5, 0.0, 0.3855], ["Ga", 0.6667, 0.3333, 0.3855], ["Ga", 0.8333, 0.6667, 0.3855], ["Ga", 0.8333, 0.1667, 0.3855], ["N", 0.1667, 0.6667, 0.3715], ["N", 0.3333, 1.0, 0.3715], ["N", 0.1667, 0.1667, 0.3715], ["N", 0.3333, 0.5, 0.3715], ["N", 0.5, 0.8333, 0.3715], ["N", 0.5, 0.3333, 0.3715], ["N", 0.6667, 0.6667, 0.3715], ["N", 0.8333, 1.0, 0.3715], ["N", 0.6667, 0.1667, 0.3715], ["N", 0.8333, 0.5, 0.3715], ["N", 0.0, 0.8333, 0.3715], ["N", 1.0, 0.3333, 0.3715], ["H", 0.3333, 1.0, 0.3493], ["H", 0.1667, 0.1667, 0.3493], ["H", 0.3333, 0.5, 0.3493], ["H", 0.5, 0.8333, 0.3493], ["H", 0.6667, 0.6667, 0.3493], ["H", 0.6667, 0.1667, 0.3493], ["H", 0.8333, 0.5, 0.3493], ["H", 0.0, 0.8333, 0.3493], ["H", 1.0, 0.3333, 0.3493], ["Ga", 0.9977, 0.5051, 0.0032], ["Ga", 0.1714, 0.8406, 0.0029], ["Ga", 0.0051, 0.0094, 0.9973], ["Ga", 0.1661, 0.3301, 0.002], ["Ga", 0.3274, 0.6631, 0.0012], ["Ga", 0.3287, 0.1623, 0.9983], ["Ga", 0.494, 0.4979, 0.0058], ["Ga", 0.6767, 0.8383, 0.0019], ["Ga", 0.5065, 0.0026, 0.9979], ["Ga", 0.6641, 0.3283, 0.9992], ["Ga", 0.8228, 0.6684, 0.001], ["Ga", 0.8389, 0.1697, 0.9979], ["N", 0.1644, 0.6716, 0.0148], ["N", 0.3389, 0.0012, 0.0138], ["N", 0.168, 0.166, 0.0151], ["N", 0.3285, 0.4996, 0.0164], ["N", 0.5007, 0.8304, 0.012], ["N", 0.4969, 0.3293, 0.013], ["N", 0.6615, 0.6641, 0.0165], ["N", 0.8404, 0.0081, 0.0147], ["N", 0.6702, 0.1664, 0.0143], ["N", 0.8291, 0.5018, 0.0132], ["N", 0.9987, 0.834, 0.0114], ["N", 0.0025, 0.3399, 0.0134], ["Ga", 0.1668, 0.6674, 0.0578], ["Ga", 0.3356, 0.0013, 0.0567], ["Ga", 0.1668, 0.1659, 0.0568], ["Ga", 0.3319, 0.4997, 0.0582], ["Ga", 0.5006, 0.8338, 0.056], ["Ga", 0.4994, 0.331, 0.0565], ["Ga", 0.6666, 0.667, 0.0583], ["Ga", 0.8353, 0.0025, 0.0566], ["Ga", 0.6675, 0.1661, 0.0562], ["Ga", 0.8317, 0.4995, 0.0568], ["Ga", 0.9996, 0.8344, 0.0562], ["Ga", 0.9995, 0.3326, 0.0567], ["N", 0.0, 0.5, 0.0706], ["N", 0.1667, 0.8333, 0.0706], ["N", 0.0, 0.0, 0.0706], ["N", 0.1667, 0.3333, 0.0706], ["N", 0.3333, 0.6667, 0.0706], ["N", 0.3333, 0.1667, 0.0706], ["N", 0.5, 0.5, 0.0706], ["N", 0.6667, 0.8333, 0.0706], ["N", 0.5, 0.0, 0.0706], ["N", 0.6667, 0.3333, 0.0706], ["N", 0.8333, 0.6667, 0.0706], ["N", 0.8333, 0.1667, 0.0706], ["Ga", 0.0, 0.5, 0.1133], ["Ga", 0.1667, 0.8333, 0.1133], ["Ga", 0.0, 0.0, 0.1133], ["Ga", 0.1667, 0.3333, 0.1133], ["Ga", 0.3333, 0.6667, 0.1133], ["Ga", 0.3333, 0.1667, 0.1133], ["Ga", 0.5, 0.5, 0.1133], ["Ga", 0.6667, 0.8333, 0.1133], ["Ga", 0.5, 0.0, 0.1133], ["Ga", 0.6667, 0.3333, 0.1133], ["Ga", 0.8333, 0.6667, 0.1133], ["Ga", 0.8333, 0.1667, 0.1133], ["N", 0.1667, 0.6667, 0.1273], ["N", 0.3333, 1.0, 0.1273], ["N", 0.1667, 0.1667, 0.1273], ["N", 0.3333, 0.5, 0.1273], ["N", 0.5, 0.8333, 0.1273], ["N", 0.5, 0.3333, 0.1273], ["N", 0.6667, 0.6667, 0.1273], ["N", 0.8333, 1.0, 0.1273], ["N", 0.6667, 0.1667, 0.1273], ["N", 0.8333, 0.5, 0.1273], ["N", 0.0, 0.8333, 0.1273], ["N", 1.0, 0.3333, 0.1273], ["Ga", 0.1667, 0.6667, 0.17], ["Ga", 0.3333, 1.0, 0.17], ["Ga", 0.1667, 0.1667, 0.17], ["Ga", 0.3333, 0.5, 0.17], ["Ga", 0.5, 0.8333, 0.17], ["Ga", 0.5, 0.3333, 0.17], ["Ga", 0.6667, 0.6667, 0.17], ["Ga", 0.8333, 1.0, 0.17], ["Ga", 0.6667, 0.1667, 0.17], ["Ga", 0.8333, 0.5, 0.17], ["Ga", 0.0, 0.8333, 0.17], ["Ga", 1.0, 0.3333, 0.17], ["N", 0.0, 0.5, 0.184], ["N", 0.1667, 0.8333, 0.184], ["N", 0.0, 0.0, 0.184], ["N", 0.1667, 0.3333, 0.184], ["N", 0.3333, 0.6667, 0.184], ["N", 0.3333, 0.1667, 0.184], ["N", 0.5, 0.5, 0.184], ["N", 0.6667, 0.8333, 0.184], ["N", 0.5, 0.0, 0.184], ["N", 0.6667, 0.3333, 0.184], ["N", 0.8333, 0.6667, 0.184], ["N", 0.8333, 0.1667, 0.184], ["Ga", 0.0, 0.5, 0.2266], ["Ga", 0.1667, 0.8333, 0.2266], ["Ga", 0.0, 0.0, 0.2266], ["Ga", 0.1667, 0.3333, 0.2266], ["Ga", 0.3333, 0.6667, 0.2266], ["Ga", 0.3333, 0.1667, 0.2266], ["Ga", 0.5, 0.5, 0.2266], ["Ga", 0.6667, 0.8333, 0.2266], ["Ga", 0.5, 0.0, 0.2266], ["Ga", 0.6667, 0.3333, 0.2266], ["Ga", 0.8333, 0.6667, 0.2266], ["Ga", 0.8333, 0.1667, 0.2266], ["N", 0.1667, 0.6667, 0.2406], ["N", 0.3333, 1.0, 0.2406], ["N", 0.1667, 0.1667, 0.2406], ["N", 0.3333, 0.5, 0.2406], ["N", 0.5, 0.8333, 0.2406], ["N", 0.5, 0.3333, 0.2406], ["N", 0.6667, 0.6667, 0.2406], ["N", 0.8333, 1.0, 0.2406], ["N", 0.6667, 0.1667, 0.2406], ["N", 0.8333, 0.5, 0.2406], ["N", 0.0, 0.8333, 0.2406], ["N", 1.0, 0.3333, 0.2406], ["H", 0.3333, 1.0, 0.2629], ["H", 0.1667, 0.1667, 0.2629], ["H", 0.3333, 0.5, 0.2629], ["H", 0.5, 0.8333, 0.2629], ["H", 0.6667, 0.6667, 0.2629], ["H", 0.6667, 0.1667, 0.2629], ["H", 0.8333, 0.5, 0.2629], ["H", 0.0, 0.8333, 0.2629], ["H", 1.0, 0.3333, 0.2629], ["O", 0.8145, 0.9828, 0.9214], ["Si", 0.3197, 0.0183, 0.666], ["O", 0.1371, 0.6247, 0.9105], ["O", 0.5493, 0.7317, 0.7892], ["O", 0.4835, 0.013, 0.7517], ["N", 0.0268, 0.0304, 0.9563], ["Si", 0.3372, 0.4844, 0.7345], ["Hf", 0.0925, 0.6268, 0.8697], ["Si", 0.4332, 0.5748, 0.783], ["N", 0.254, 0.5962, 0.9625], ["Si", 0.1602, 0.5725, 0.7701], ["Hf", 0.5749, 0.3183, 0.8289], ["Si", 0.1406, 0.9262, 0.8448], ["O", 0.6307, 0.3333, 0.6516], ["O", 0.8498, 0.5119, 0.9096], ["Si", 0.8941, 0.5864, 0.6874], ["Si", 0.6808, 0.1786, 0.9464], ["Si", 0.4121, 0.9275, 0.9323], ["O", 0.728, 0.4656, 0.852], ["Si", 0.4426, 0.0881, 0.7259], ["Si", 0.1533, 0.8498, 0.782], ["Si", 0.5844, 0.1125, 0.779], ["Si", 0.6943, 0.0761, 0.8365], ["O", 0.9446, 0.9247, 0.7371], ["N", 0.7645, 0.4509, 0.7042], ["O", 0.6105, 0.7068, 0.926], ["Si", 0.3037, 0.4829, 0.9503], ["O", 0.3779, 0.7048, 0.6531], ["N", 0.858, 0.1094, 0.8507], ["O", 0.5161, 0.8787, 0.695], ["O", 0.5193, 0.2482, 0.8767], ["O", 0.9569, 0.4013, 0.8666], ["N", 0.9173, 0.1759, 0.7432], ["N", 0.4355, 0.8154, 0.91], ["O", 0.2249, 0.0126, 0.7717], ["O", 0.1973, 0.7358, 0.7707], ["O", 0.1949, 0.3413, 0.7249], ["Si", 0.8763, 0.6167, 0.9356], ["O", 0.9948, 0.7731, 0.7712], ["Si", 0.3978, 0.3907, 0.9012], ["O", 0.4735, 0.524, 0.965], ["O", 0.4462, 0.223, 0.7427], ["O", 0.5601, 0.9613, 0.8564], ["O", 0.1686, 0.8536, 0.8171], ["Si", 0.6038, 0.5706, 0.9408], ["Hf", 0.6434, 0.434, 0.7513], ["O", 0.4826, 0.1524, 0.7986], ["Si", 0.3666, 0.1286, 0.8887], ["Hf", 0.3263, 0.2179, 0.7791], ["O", 0.9865, 0.3247, 0.6935], ["O", 0.8721, 0.8857, 0.8738], ["O", 0.504, 0.3821, 0.6968], ["Si", 0.6224, 0.3297, 0.6862], ["O", 0.1472, 0.4318, 0.6466], ["O", 0.2872, 0.7399, 0.8579], ["Si", 0.9761, 0.8508, 0.8923], ["O", 0.058, 0.0099, 0.8368], ["O", 0.7406, 0.8425, 0.6502], ["O", 0.2438, 0.7117, 0.701], ["O", 0.7389, 0.5747, 0.9587], ["N", 0.3496, 0.5083, 0.915], ["Si", 0.475, 0.6841, 0.9072], ["Si", 0.6813, 0.8899, 0.7907], ["O", 0.0039, 0.6187, 0.9578], ["O", 0.4079, 0.4215, 0.8668], ["O", 0.7191, 0.9179, 0.7559], ["N", 0.7184, 0.2691, 0.7654], ["N", 0.0475, 0.7851, 0.8686], ["Si", 0.3136, 0.38, 0.8378], ["O", 0.997, 0.2346, 0.9007], ["N", 0.5717, 0.1602, 0.6991], ["O", 0.8425, 0.6624, 0.656], ["Si", 0.9219, 0.7674, 0.7404], ["Si", 0.8554, 0.148, 0.9217], ["O", 0.6629, 0.3052, 0.9597], ["O", 0.7688, 0.6355, 0.746], ["O", 0.1769, 0.278, 0.7874], ["Si", 0.822, 0.0025, 0.6667], ["O", 0.8159, 0.9832, 0.7007], ["Si", 0.8719, 0.9033, 0.9422], ["N", 0.5357, 0.0208, 0.9573], ["Si", 0.0087, 0.407, 0.6637], ["Si", 0.1718, 0.8091, 0.6968], ["O", 0.1757, 0.8554, 0.6593], ["Si", 0.9891, 0.266, 0.8654], ["Si", 0.1665, 0.6638, 0.9443], ["O", 0.9288, 0.2626, 0.7987], ["O", 0.2865, 0.0407, 0.8597], ["Si", 0.5697, 0.0277, 0.6774], ["N", 0.4552, 0.0081, 0.6513], ["O", 0.693, 0.2221, 0.8417], ["O", 0.3848, 0.0231, 0.91], ["O", 0.1332, 0.507, 0.8035], ["N", 0.4488, 0.4572, 0.7579], ["N", 0.2997, 0.2196, 0.909], ["N", 0.0226, 0.4367, 0.7504], ["Si", 0.0399, 0.3237, 0.7264], ["O", 0.6219, 0.4334, 0.7934], ["O", 0.3803, 0.5113, 0.8156], ["Si", 0.0942, 0.3399, 0.8064], ["O", 0.4995, 0.7038, 0.8722], ["O", 0.7714, 0.8217, 0.9699], ["O", 0.3611, 0.2725, 0.823], ["O", 0.2965, 0.1374, 0.6519], ["N", 0.0009, 0.731, 0.7093], ["O", 0.0031, 0.5537, 0.6686], ["Si", 0.7091, 0.688, 0.6621], ["Si", 0.386, 0.7176, 0.6877], ["N", 0.2963, 0.9827, 0.7039], ["N", 0.8918, 0.7698, 0.924], ["Si", 0.8525, 0.0031, 0.7355], ["O", 0.7162, 0.0626, 0.6594], ["N", 0.8377, 0.1896, 0.9577], ["N", 0.1375, 0.3259, 0.843], ["N", 0.7925, 0.8906, 0.8145], ["O", 0.9686, 0.0807, 0.6501], ["N", 0.4013, 0.5766, 0.7023], ["N", 0.7256, 0.1833, 0.9101], ["O", 0.2066, 0.3289, 0.9625], ["O", 0.112, 0.9834, 0.9079], ["O", 0.5568, 0.4527, 0.916], ["Si", 0.4455, 0.819, 0.8708], ["Hf", 0.7424, 0.3454, 0.8819], ["O", 0.2914, 0.1078, 0.9603], ["Si", 0.8911, 0.9691, 0.8425], ["N", 0.6428, 0.0218, 0.8007], ["Si", 0.1802, 0.0966, 0.9355], ["Si", 0.5121, 0.5285, 0.687], ["O", 0.8796, 0.3303, 0.6405], ["O", 0.2587, 0.8318, 0.9515], ["Si", 0.8769, 0.2824, 0.766], ["N", 0.5498, 0.5605, 0.6508], ["N", 0.3102, 0.5786, 0.76], ["O", 0.6712, 0.6651, 0.6962]]}, "structure_after_r2scan": {"lattice_angstrom": [[9.567, 5.524, 0.0], [-9.567, 5.524, 0.0], [0.0, 0.0, 45.836]], "sites_fractional": [["Ga", 0.9917, 0.4846, 0.6096], ["Ga", 0.1654, 0.8325, 0.6145], ["Ga", 0.9984, 0.0156, 0.6135], ["Ga", 0.1654, 0.3449, 0.6117], ["Ga", 0.3342, 0.6649, 0.6154], ["Ga", 0.3302, 0.1672, 0.6123], ["Ga", 0.5027, 0.5028, 0.6125], ["Ga", 0.6684, 0.8352, 0.6087], ["Ga", 0.494, 0.9997, 0.612], ["Ga", 0.6607, 0.3304, 0.6132], ["Ga", 0.84, 0.6666, 0.6107], ["Ga", 0.8331, 0.1794, 0.6116], ["N", 0.1624, 0.6638, 0.601], ["N", 0.3249, 0.9967, 0.5975], ["N", 0.1667, 0.1753, 0.5992], ["N", 0.3379, 0.5048, 0.5983], ["N", 0.4994, 0.8335, 0.5985], ["N", 0.4962, 0.3334, 0.5981], ["N", 0.6745, 0.6702, 0.5972], ["N", 0.8302, 0.0073, 0.5976], ["N", 0.6618, 0.1668, 0.598], ["N", 0.831, 0.4982, 0.5983], ["N", 0.0023, 0.8424, 0.6011], ["N", 0.0013, 0.3301, 0.5937], ["Ga", 0.1672, 0.6669, 0.5567], ["Ga", 0.3322, 0.9997, 0.5556], ["Ga", 0.167, 0.1687, 0.5562], ["Ga", 0.3339, 0.5008, 0.556], ["Ga", 0.4993, 0.8334, 0.5558], ["Ga", 0.4992, 0.3332, 0.5559], ["Ga", 0.6672, 0.6664, 0.555], ["Ga", 0.8335, 0.002, 0.5553], ["Ga", 0.6661, 0.1666, 0.5558], ["Ga", 0.8323, 0.499, 0.5553], ["Ga", 0.0014, 0.8357, 0.5565], ["Ga", 0.0004, 0.3323, 0.5533], ["N", 0.0, 0.5, 0.5415], ["N", 0.1667, 0.8333, 0.5415], ["N", 0.0, 0.0, 0.5415], ["N", 0.1667, 0.3333, 0.5415], ["N", 0.3333, 0.6667, 0.5415], ["N", 0.3333, 0.1667, 0.5415], ["N", 0.5, 0.5, 0.5415], ["N", 0.6667, 0.8333, 0.5415], ["N", 0.5, 0.0, 0.5415], ["N", 0.6667, 0.3333, 0.5415], ["N", 0.8333, 0.6667, 0.5415], ["N", 0.8333, 0.1667, 0.5415], ["Ga", 0.0, 0.5, 0.4988], ["Ga", 0.1667, 0.8333, 0.4988], ["Ga", 0.0, 0.0, 0.4988], ["Ga", 0.1667, 0.3333, 0.4988], ["Ga", 0.3333, 0.6667, 0.4988], ["Ga", 0.3333, 0.1667, 0.4988], ["Ga", 0.5, 0.5, 0.4988], ["Ga", 0.6667, 0.8333, 0.4988], ["Ga", 0.5, 0.0, 0.4988], ["Ga", 0.6667, 0.3333, 0.4988], ["Ga", 0.8333, 0.6667, 0.4988], ["Ga", 0.8333, 0.1667, 0.4988], ["N", 0.1667, 0.6667, 0.4848], ["N", 0.3333, 1.0, 0.4848], ["N", 0.1667, 0.1667, 0.4848], ["N", 0.3333, 0.5, 0.4848], ["N", 0.5, 0.8333, 0.4848], ["N", 0.5, 0.3333, 0.4848], ["N", 0.6667, 0.6667, 0.4848], ["N", 0.8333, 1.0, 0.4848], ["N", 0.6667, 0.1667, 0.4848], ["N", 0.8333, 0.5, 0.4848], ["N", 0.0, 0.8333, 0.4848], ["N", 1.0, 0.3333, 0.4848], ["Ga", 0.1667, 0.6667, 0.4421], ["Ga", 0.3333, 1.0, 0.4421], ["Ga", 0.1667, 0.1667, 0.4421], ["Ga", 0.3333, 0.5, 0.4421], ["Ga", 0.5, 0.8333, 0.4421], ["Ga", 0.5, 0.3333, 0.4421], ["Ga", 0.6667, 0.6667, 0.4421], ["Ga", 0.8333, 1.0, 0.4421], ["Ga", 0.6667, 0.1667, 0.4421], ["Ga", 0.8333, 0.5, 0.4421], ["Ga", 0.0, 0.8333, 0.4421], ["Ga", 1.0, 0.3333, 0.4421], ["N", 0.0, 0.5, 0.4282], ["N", 0.1667, 0.8333, 0.4282], ["N", 0.0, 0.0, 0.4282], ["N", 0.1667, 0.3333, 0.4282], ["N", 0.3333, 0.6667, 0.4282], ["N", 0.3333, 0.1667, 0.4282], ["N", 0.5, 0.5, 0.4282], ["N", 0.6667, 0.8333, 0.4282], ["N", 0.5, 0.0, 0.4282], ["N", 0.6667, 0.3333, 0.4282], ["N", 0.8333, 0.6667, 0.4282], ["N", 0.8333, 0.1667, 0.4282], ["Ga", 0.0, 0.5, 0.3855], ["Ga", 0.1667, 0.8333, 0.3855], ["Ga", 0.0, 0.0, 0.3855], ["Ga", 0.1667, 0.3333, 0.3855], ["Ga", 0.3333, 0.6667, 0.3855], ["Ga", 0.3333, 0.1667, 0.3855], ["Ga", 0.5, 0.5, 0.3855], ["Ga", 0.6667, 0.8333, 0.3855], ["Ga", 0.5, 0.0, 0.3855], ["Ga", 0.6667, 0.3333, 0.3855], ["Ga", 0.8333, 0.6667, 0.3855], ["Ga", 0.8333, 0.1667, 0.3855], ["N", 0.1667, 0.6667, 0.3715], ["N", 0.3333, 1.0, 0.3715], ["N", 0.1667, 0.1667, 0.3715], ["N", 0.3333, 0.5, 0.3715], ["N", 0.5, 0.8333, 0.3715], ["N", 0.5, 0.3333, 0.3715], ["N", 0.6667, 0.6667, 0.3715], ["N", 0.8333, 1.0, 0.3715], ["N", 0.6667, 0.1667, 0.3715], ["N", 0.8333, 0.5, 0.3715], ["N", 0.0, 0.8333, 0.3715], ["N", 1.0, 0.3333, 0.3715], ["H", 0.3333, 1.0, 0.3493], ["H", 0.1667, 0.1667, 0.3493], ["H", 0.3333, 0.5, 0.3493], ["H", 0.5, 0.8333, 0.3493], ["H", 0.6667, 0.6667, 0.3493], ["H", 0.6667, 0.1667, 0.3493], ["H", 0.8333, 0.5, 0.3493], ["H", 0.0, 0.8333, 0.3493], ["H", 1.0, 0.3333, 0.3493], ["Ga", 0.9985, 0.5047, 0.002], ["Ga", 0.1726, 0.8385, 0.0016], ["Ga", 0.0061, 0.0073, 0.9969], ["Ga", 0.1666, 0.3286, 0.0015], ["Ga", 0.3283, 0.6608, 0.0006], ["Ga", 0.3292, 0.1603, 0.998], ["Ga", 0.4948, 0.4961, 0.0054], ["Ga", 0.678, 0.8362, 0.0013], ["Ga", 0.507, 0.001, 0.9976], ["Ga", 0.6654, 0.3267, 0.9987], ["Ga", 0.8232, 0.6681, 0.0001], ["Ga", 0.8394, 0.1679, 0.9977], ["N", 0.1659, 0.6702, 0.0145], ["N", 0.3391, 0.9992, 0.0137], ["N", 0.1688, 0.1648, 0.0149], ["N", 0.3294, 0.4977, 0.0163], ["N", 0.5019, 0.8287, 0.0119], ["N", 0.4978, 0.3276, 0.0129], ["N", 0.6618, 0.6623, 0.0164], ["N", 0.8411, 0.0058, 0.0146], ["N", 0.6709, 0.165, 0.0143], ["N", 0.8299, 0.5008, 0.013], ["N", 0.0002, 0.8321, 0.0115], ["N", 0.0034, 0.3393, 0.0132], ["Ga", 0.1668, 0.6674, 0.0573], ["Ga", 0.3353, 0.0008, 0.0563], ["Ga", 0.1668, 0.1658, 0.0566], ["Ga", 0.332, 0.4996, 0.0579], ["Ga", 0.5008, 0.8335, 0.0556], ["Ga", 0.4994, 0.3307, 0.0562], ["Ga", 0.6667, 0.6669, 0.0581], ["Ga", 0.8353, 0.0021, 0.0564], ["Ga", 0.6675, 0.1659, 0.056], ["Ga", 0.8319, 0.4995, 0.0563], ["Ga", 0.9999, 0.834, 0.0558], ["Ga", 0.9998, 0.3329, 0.0563], ["N", 0.0, 0.5, 0.0706], ["N", 0.1667, 0.8333, 0.0706], ["N", 0.0, 0.0, 0.0706], ["N", 0.1667, 0.3333, 0.0706], ["N", 0.3333, 0.6667, 0.0706], ["N", 0.3333, 0.1667, 0.0706], ["N", 0.5, 0.5, 0.0706], ["N", 0.6667, 0.8333, 0.0706], ["N", 0.5, 0.0, 0.0706], ["N", 0.6667, 0.3333, 0.0706], ["N", 0.8333, 0.6667, 0.0706], ["N", 0.8333, 0.1667, 0.0706], ["Ga", 0.0, 0.5, 0.1133], ["Ga", 0.1667, 0.8333, 0.1133], ["Ga", 0.0, 0.0, 0.1133], ["Ga", 0.1667, 0.3333, 0.1133], ["Ga", 0.3333, 0.6667, 0.1133], ["Ga", 0.3333, 0.1667, 0.1133], ["Ga", 0.5, 0.5, 0.1133], ["Ga", 0.6667, 0.8333, 0.1133], ["Ga", 0.5, 0.0, 0.1133], ["Ga", 0.6667, 0.3333, 0.1133], ["Ga", 0.8333, 0.6667, 0.1133], ["Ga", 0.8333, 0.1667, 0.1133], ["N", 0.1667, 0.6667, 0.1273], ["N", 0.3333, 1.0, 0.1273], ["N", 0.1667, 0.1667, 0.1273], ["N", 0.3333, 0.5, 0.1273], ["N", 0.5, 0.8333, 0.1273], ["N", 0.5, 0.3333, 0.1273], ["N", 0.6667, 0.6667, 0.1273], ["N", 0.8333, 1.0, 0.1273], ["N", 0.6667, 0.1667, 0.1273], ["N", 0.8333, 0.5, 0.1273], ["N", 0.0, 0.8333, 0.1273], ["N", 1.0, 0.3333, 0.1273], ["Ga", 0.1667, 0.6667, 0.17], ["Ga", 0.3333, 1.0, 0.17], ["Ga", 0.1667, 0.1667, 0.17], ["Ga", 0.3333, 0.5, 0.17], ["Ga", 0.5, 0.8333, 0.17], ["Ga", 0.5, 0.3333, 0.17], ["Ga", 0.6667, 0.6667, 0.17], ["Ga", 0.8333, 1.0, 0.17], ["Ga", 0.6667, 0.1667, 0.17], ["Ga", 0.8333, 0.5, 0.17], ["Ga", 0.0, 0.8333, 0.17], ["Ga", 1.0, 0.3333, 0.17], ["N", 0.0, 0.5, 0.184], ["N", 0.1667, 0.8333, 0.184], ["N", 0.0, 0.0, 0.184], ["N", 0.1667, 0.3333, 0.184], ["N", 0.3333, 0.6667, 0.184], ["N", 0.3333, 0.1667, 0.184], ["N", 0.5, 0.5, 0.184], ["N", 0.6667, 0.8333, 0.184], ["N", 0.5, 0.0, 0.184], ["N", 0.6667, 0.3333, 0.184], ["N", 0.8333, 0.6667, 0.184], ["N", 0.8333, 0.1667, 0.184], ["Ga", 0.0, 0.5, 0.2266], ["Ga", 0.1667, 0.8333, 0.2266], ["Ga", 0.0, 0.0, 0.2266], ["Ga", 0.1667, 0.3333, 0.2266], ["Ga", 0.3333, 0.6667, 0.2266], ["Ga", 0.3333, 0.1667, 0.2266], ["Ga", 0.5, 0.5, 0.2266], ["Ga", 0.6667, 0.8333, 0.2266], ["Ga", 0.5, 0.0, 0.2266], ["Ga", 0.6667, 0.3333, 0.2266], ["Ga", 0.8333, 0.6667, 0.2266], ["Ga", 0.8333, 0.1667, 0.2266], ["N", 0.1667, 0.6667, 0.2406], ["N", 0.3333, 1.0, 0.2406], ["N", 0.1667, 0.1667, 0.2406], ["N", 0.3333, 0.5, 0.2406], ["N", 0.5, 0.8333, 0.2406], ["N", 0.5, 0.3333, 0.2406], ["N", 0.6667, 0.6667, 0.2406], ["N", 0.8333, 1.0, 0.2406], ["N", 0.6667, 0.1667, 0.2406], ["N", 0.8333, 0.5, 0.2406], ["N", 0.0, 0.8333, 0.2406], ["N", 1.0, 0.3333, 0.2406], ["H", 0.3333, 1.0, 0.2629], ["H", 0.1667, 0.1667, 0.2629], ["H", 0.3333, 0.5, 0.2629], ["H", 0.5, 0.8333, 0.2629], ["H", 0.6667, 0.6667, 0.2629], ["H", 0.6667, 0.1667, 0.2629], ["H", 0.8333, 0.5, 0.2629], ["H", 0.0, 0.8333, 0.2629], ["H", 1.0, 0.3333, 0.2629], ["O", 0.8153, 0.9764, 0.9217], ["Si", 0.3217, 0.0149, 0.6661], ["O", 0.1382, 0.6191, 0.9099], ["O", 0.548, 0.7272, 0.7892], ["O", 0.4869, 0.0077, 0.7515], ["N", 0.0294, 0.0239, 0.956], ["Si", 0.3405, 0.4773, 0.7348], ["Hf", 0.0959, 0.6203, 0.8687], ["Si", 0.4363, 0.5692, 0.7831], ["N", 0.2562, 0.5923, 0.9621], ["Si", 0.1621, 0.5638, 0.7704], ["Hf", 0.5803, 0.3146, 0.8286], ["Si", 0.1419, 0.918, 0.8448], ["O", 0.6295, 0.3269, 0.6514], ["O", 0.8506, 0.5036, 0.9099], ["Si", 0.8969, 0.5819, 0.6874], ["Si", 0.6827, 0.173, 0.946], ["Si", 0.4146, 0.922, 0.9319], ["O", 0.7342, 0.4613, 0.8522], ["Si", 0.4454, 0.0832, 0.726], ["Si", 0.1559, 0.8412, 0.7822], ["Si", 0.5877, 0.1072, 0.7788], ["Si", 0.6985, 0.0693, 0.8361], ["O", 0.9474, 0.9181, 0.7366], ["N", 0.7681, 0.4455, 0.7035], ["O", 0.6125, 0.7005, 0.9256], ["Si", 0.3054, 0.4788, 0.9498], ["O", 0.3823, 0.7, 0.6531], ["N", 0.8613, 0.1037, 0.8506], ["O", 0.5186, 0.8736, 0.6948], ["O", 0.5219, 0.2421, 0.8766], ["O", 0.9599, 0.3932, 0.8668], ["N", 0.9193, 0.1694, 0.7425], ["N", 0.4376, 0.8094, 0.9096], ["O", 0.2294, 0.0039, 0.7718], ["O", 0.1986, 0.7269, 0.7709], ["O", 0.1988, 0.3344, 0.7247], ["Si", 0.8772, 0.6097, 0.9354], ["O", 0.9978, 0.7672, 0.7711], ["Si", 0.3994, 0.3835, 0.901], ["O", 0.4748, 0.5198, 0.9647], ["O", 0.4473, 0.2174, 0.7424], ["O", 0.5635, 0.9555, 0.8562], ["O", 0.1684, 0.8431, 0.8173], ["Si", 0.6053, 0.5645, 0.9405], ["Hf", 0.6475, 0.4276, 0.7521], ["O", 0.4864, 0.1498, 0.798], ["Si", 0.369, 0.1222, 0.8881], ["Hf", 0.3276, 0.2089, 0.7792], ["O", 0.9935, 0.3228, 0.6933], ["O", 0.8733, 0.8784, 0.8739], ["O", 0.507, 0.3776, 0.6965], ["Si", 0.6247, 0.3251, 0.6861], ["O", 0.1472, 0.4319, 0.6456], ["O", 0.2903, 0.7341, 0.8575], ["Si", 0.9771, 0.8432, 0.892], ["O", 0.0592, 0.0008, 0.8367], ["O", 0.7426, 0.8387, 0.6499], ["O", 0.2452, 0.7061, 0.7004], ["O", 0.7399, 0.5688, 0.9587], ["N", 0.3515, 0.5023, 0.9146], ["Si", 0.4775, 0.6782, 0.9067], ["Si", 0.683, 0.8835, 0.7908], ["O", 0.0066, 0.6139, 0.9577], ["O", 0.4119, 0.415, 0.8667], ["O", 0.7216, 0.9103, 0.7558], ["N", 0.7212, 0.2632, 0.765], ["N", 0.0501, 0.7772, 0.8689], ["Si", 0.3167, 0.3734, 0.8376], ["O", 0.0002, 0.2271, 0.901], ["N", 0.5731, 0.1554, 0.6989], ["O", 0.8446, 0.6608, 0.6555], ["Si", 0.9245, 0.7612, 0.7405], ["Si", 0.8573, 0.1421, 0.9215], ["O", 0.6644, 0.2994, 0.9596], ["O", 0.7723, 0.6283, 0.7455], ["O", 0.1788, 0.2692, 0.7874], ["Si", 0.8235, 0.998, 0.6669], ["O", 0.8179, 0.9758, 0.7006], ["Si", 0.8739, 0.8968, 0.9419], ["N", 0.5372, 0.0153, 0.9572], ["Si", 0.0102, 0.4038, 0.6638], ["Si", 0.1743, 0.8043, 0.6966], ["O", 0.1779, 0.8518, 0.659], ["Si", 0.9921, 0.2581, 0.8656], ["Si", 0.1687, 0.6589, 0.9434], ["O", 0.9307, 0.2537, 0.7983], ["O", 0.2894, 0.0336, 0.8592], ["Si", 0.5709, 0.0227, 0.6775], ["N", 0.4565, 0.0036, 0.6512], ["O", 0.6964, 0.2161, 0.8414], ["O", 0.3865, 0.0172, 0.9097], ["O", 0.1341, 0.4983, 0.8038], ["N", 0.4535, 0.4521, 0.7579], ["N", 0.3003, 0.2117, 0.9084], ["N", 0.0257, 0.4293, 0.7504], ["Si", 0.0444, 0.3178, 0.7264], ["O", 0.6297, 0.4323, 0.7939], ["O", 0.383, 0.5051, 0.8157], ["Si", 0.0956, 0.3307, 0.8064], ["O", 0.5028, 0.6982, 0.8718], ["O", 0.775, 0.8156, 0.9701], ["O", 0.3659, 0.2674, 0.8228], ["O", 0.2959, 0.1316, 0.6516], ["N", 0.0036, 0.7265, 0.7089], ["O", 0.0044, 0.5509, 0.6676], ["Si", 0.7102, 0.6841, 0.6623], ["Si", 0.3888, 0.712, 0.6878], ["N", 0.2991, 0.9774, 0.7037], ["N", 0.8919, 0.7621, 0.9239], ["Si", 0.8545, 0.996, 0.7356], ["O", 0.7169, 0.0566, 0.6591], ["N", 0.84, 0.1854, 0.9577], ["N", 0.1404, 0.3183, 0.843], ["N", 0.7929, 0.8845, 0.8146], ["O", 0.9695, 0.0768, 0.6499], ["N", 0.4025, 0.5706, 0.7023], ["N", 0.7271, 0.1758, 0.91], ["O", 0.2076, 0.3256, 0.9623], ["O", 0.1134, 0.9747, 0.9079], ["O", 0.5572, 0.4447, 0.9162], ["Si", 0.4489, 0.8132, 0.8704], ["Hf", 0.7462, 0.3389, 0.8813], ["O", 0.2943, 0.105, 0.9602], ["Si", 0.8919, 0.9614, 0.8422], ["N", 0.6456, 0.0167, 0.8004], ["Si", 0.1822, 0.0892, 0.935], ["Si", 0.5144, 0.5239, 0.6872], ["O", 0.8801, 0.3243, 0.641], ["O", 0.2603, 0.8267, 0.9512], ["Si", 0.8794, 0.2751, 0.7657], ["N", 0.5521, 0.5566, 0.6508], ["N", 0.3111, 0.5695, 0.7602], ["O", 0.6735, 0.6617, 0.6963]]}, "definitions": "The barrier for holes is the channel's valence edge less the insulator's, and that for electrons is the insulator's conduction edge less the channel's. By our own rule, the glass's valence edge passes over one filled level for every 20 anions, which in oxides usually puts it 0.2 to 0.7 eV under the highest, and with nitrogen can put it further. Its conduction edge passes over up to as many empty levels that are spread over fewer than ten atoms.", "notes_on_the_results": {"why_null": "Most of this design's stacks have no gap, so charge can cross their interfaces and pin the line-up. The mean barriers are left null, as are those of each stack with no gap."}, "run_times": ["r²SCAN and HSE06 on the channel's crystal (4 atoms): 11 s on 16 vCPUs (Intel Xeon).", "melt, quench and vibrations of the glass with PET-MAD, 6 runs (115 atoms): 2,999 to 3,177 s each on 4 vCPUs (AMD EPYC).", "r²SCAN relaxation of the glass in the DFT code, 6 runs (115 atoms): 207 to 799 s each on 16 vCPUs (Intel Xeon).", "levels of the glass in the DFT code, once with HSE06 and twice with dielectric-dependent PBE0, 6 runs (115 atoms): 169 to 432 s each on 16 vCPUs (AMD EPYC, Intel Xeon).", "melt and quench of the insulator on the channel with PET-MAD, 10 runs (302 atoms): 1,277 to 2,141 s each on 16 vCPUs (AMD EPYC).", "r²SCAN relaxation of the stack in the DFT code, 10 runs (392 atoms): 553 to 1,207 s each on 16 vCPUs (Intel Xeon)."]}